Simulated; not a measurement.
{"formula": "CaV0.375Zr0.625O3", "space_group": "Pnma", "property": "random alloy", "of": {"alloy": "CaV1-xZrxO3", "x": 0.625}, "method": {"name": "r²SCAN+U (U = 1 eV on V) on a special quasirandom cell of 80 atoms, at 0 K and without the entropy of mixing; the gap is HSE06's without spin–orbit coupling, from that cell's highest filled level to its lowest empty one", "program": "The DFT code, and icet 4.0 for the arrangement", "known_error": "In our tests on seven magnetic oxides of Ti or V, HSE06's gap was 0.9 to 2.2 eV wider than the measured one."}, "notes": ["The gap is that of one small arrangement, whose outermost levels may lie on a few atoms, so it can differ in a larger cell.", "HSE06 can hold up the moments of an open d shell, and open a false gap in a compound that is really a metal, or make a real gap far too wide.", "r²SCAN+U can choose the wrong magnetic order for an end member, or give one to a crystal that really has none.", "The distances are means over each shared site's 6 nearest atoms."], "caution": "Some of these results are doubtful; see the notes after them.", "values": {"band_gap_eV": 2.77, "mixing_energy_meV_per_atom": 23.6, "interaction_parameter_eV_per_shared_site": 0.505, "formation_energy_eV_per_atom": -3.382, "net_spin_moment_μB_per_atom": null, "mean_sizes_of_spin_moments_in_atomic_spheres_μB": {"V": 0.77}, "density_g_per_cm3": 4.48, "volume_Å3_per_atom": 12.17, "volume_above_vegards_law_percent": 0.9, "mean_nearest_neighbour_distances_Å": {"V–O": 1.97, "Zr–O": 2.09}}, "structure": {"cell": {"a": 5.623, "b": 7.885, "c": 5.491}, "sites": [["Ca", "4c", 0.0483, 0.25, 0.4894], [{"V": 0.375, "Zr": 0.625}, "4a", 0, 0, 0], ["O", "4c", 0.467, 0.25, 0.595], ["O", "8d", 0.2068, 0.55, 0.6973]], "relaxed_in": "r²SCAN+U", "starting_structure": "one between the relaxed CaVO3 and CaZrO3, both begun in the structure of CaVO3, which is a calculated one from the Materials Project"}, "ground_state": {"method": "r²SCAN+U", "program": "dft", "energy_above_hull_meV_per_atom": 24}, "notes_on_the_results": {"notes": ["The cell's spins were started in the antiferromagnetic order that was found for CaVO3, with its ions' orbitals filled as in the end members. No other start was tried, so a lower state may exist, and a real alloy's spins may be disordered. The mixing energy is taken from each end member's own lowest state, which for CaZrO3 has no moments.", "The cell's net moment of 0.02 μB per atom doesn't count as a value, since it depends on how this one arrangement shares the atoms between the two directions of spin.", "A U can give moments to a compound with one d electron that really has none, as it does the metal SrVO₃, and VO₂, whose ions really pair. An end member here has similarly small moments, so the alloy's values may share that doubt.", "The structure is the supercell's average, in CaVO3's symmetry, and the atoms lie up to 0.24 Å from its sites. A learned potential took the relaxation's first steps, and DFT finished it.", "The formation energy is relative to fcc Ca, V's fitted energy, ω-Zr (not its usual form) and O₂'s fitted energy."]}, "run_times": {"this_property": ["r²SCAN+U single point, 5 runs (20 atoms): from 13 s (150 k-points, light settings) to 21 s (36 k-points, spin-polarised) on 4 vCPUs (AMD EPYC), summing to 77 s.", "r²SCAN+U single point, 22 runs (spin-polarised): from 10 s (20 atoms, 192 k-points, light settings) to 60 s (40 atoms, 96 k-points, light settings) on 16 vCPUs, summing to 9.4 min.", "r²SCAN+U search for the lowest filling of the orbitals, 2 runs (20 atoms, 18 k-points, spin-polarised, light settings): 15 s to 5.1 min each on 4 vCPUs (AMD EPYC).", "r²SCAN+U relaxation, 2 runs (20 atoms, spin-polarised): 18 s (96 k-points, 10 steps) and 42 s (200 k-points, 8 steps) on 16 vCPUs (AMD EPYC).", "r²SCAN+U single point with band energies, 3 runs (20 atoms, 200 k-points, spin-polarised): from 16 s (bands at 10 k-points) to 32 s (bands at 181 k-points) on 16 vCPUs (AMD EPYC), summing to 73 s.", "The learned potential PET-MAD, first guess at the structure, which DFT may not use (20 atoms): 12 s on 4 vCPUs (AMD EPYC).", "r²SCAN single point, 3 runs (20 atoms): from 14 s (36 k-points, spin-polarised) to 17 s (150 k-points) on 4 vCPUs (AMD EPYC), summing to 46 s.", "r²SCAN relaxation, 2 runs (20 atoms): 14 s (36 k-points, 4 steps) and 16 s (24 k-points, 6 steps) on 4 vCPUs (AMD EPYC).", "r²SCAN single point with band energies, 2 runs (20 atoms, 150 k-points): 9 s (bands at 15 k-points) and 12 s (bands at 72 k-points) on 16 vCPUs (AMD EPYC).", "The learned potential PET-OMat, relaxations of the shaken end members, with the choice of their supercell (80 atoms): 44 s on 4 vCPUs (AMD EPYC).", "icet and the learned potential PET-OMat, search for a special quasirandom structure, and its relaxation to start DFT from (80 atoms): 55 s on 4 vCPUs (AMD EPYC).", "r²SCAN+U relaxation, unconverged, 2 runs (80 atoms, 3×3×3 k-mesh, spin-polarised): 13 min (7 steps) and 13 min (6 steps) on 16 vCPUs (AMD EPYC).", "r²SCAN+U relaxation (80 atoms, 3×3×3 k-mesh, spin-polarised, 5 steps): 8.7 min on 16 vCPUs (AMD EPYC).", "r²SCAN+U single point (80 atoms, 48 k-points, spin-polarised): 12 min on 16 vCPUs (AMD EPYC).", "r²SCAN+U single point with band energies, 2 runs (80 atoms, 48 k-points, spin-polarised): 14 min (bands at 51 k-points) and 16 min (bands at 80 k-points) on 16 vCPUs (AMD EPYC).", "HSE06 single point with band energies (80 atoms, 8 k-points, bands at 1 k-point, spin-polarised): 4.7 min on 32 vCPUs (AMD EPYC).", "Together these used 27 vCPU-hours.", "Its runs, timed or not, include those on its pure end members."]}}